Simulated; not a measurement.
{"material": "amorphous Ge₁₁Se₈₉", "family": "selector and phase-change alloys", "design": {"base": "Se", "second": "Ge", "second_percent": 11, "third": null, "third_percent": 0, "fourth": null, "fourth_percent": 0}, "nominal_atomic_percent": {"Ge": 11.0, "Se": 89.0}, "method": "A learned potential (a NEP) cooled 6 melts of about 100 atoms (starting temperature 1200 K) at 0.7 K/ps, under 0.3 GPa, and another, PET-MAD, annealed them. r²SCAN+rVV10 then relaxed each glass's atoms and volume at 0 K. The melts were cooled under a load, which was chosen to bring six trial glasses near their measured densities. So fast a quench leaves more disorder than a real glass has, and the composition may really crystallise or unmix. VASP then calculated the cells in r²SCAN+rVV10 at one k-point, without spin. A cell counts as relaxed if no force is over 0.15 eV/Å. A learned potential proposes how the ions follow a strain or a field, and directions in which it slides are pinned. That can leave one cell's modulus a fifth too high. The moduli are Voigt's averages, an upper bound. Neighbours are counted within 0.4 Å of the sum of their covalent radii but not across four-membered rings, and their means are over the atoms. The mean bond length averages each kind of bond's median. The formation energy is from the elements' crystals and molecules, whose runs had their own cutoff and k-meshes, with no correction. The electrons' responses are plain r²SCAN's. The spectrum is of independent electrons on a finer mesh, with the empty bands raised by HSE06's shift. Tauc's line is fitted where α is 100,000 to 400,000 per cm. The index is at 1550 nm, from that spectrum alone. The index leaves out the defects' absorption, below the Tauc gap or under 0.25 eV in r²SCAN. A nearly gapless cell's index can be a fifth from the others'.", "check_against_measurements": {"summary": "Against measurements on chalcogenide films and glasses, this method's mean error, and its root-mean-square error in a change, were: density 3% low and 4% (32 cases, and 1 with no value); Young's modulus 14% low and 20% (32 cases); index 7% high and 11% (18 cases); dielectric constant κ 4% high and 24% (8 cases, and 2 with no value); Tauc gap 22% low and 29% (27 cases). Over amorphous materials of all sorts, they were 1% high and 2% for 50 bond lengths, and 1% high and 13% for 53 coordination numbers. Between like materials the Tauc gap did no better than predicting no change. There were too few cases to judge dielectric constant κ. No formation energy or thermal conductivity was compared.", "properties": {"density": {"bar": "met", "least_change_taken_as_resolved": "10%"}, "Young's modulus": {"bar": "missed, with an error in a change of 20%, against a bar of 13% and 44% for predicting no change", "least_change_taken_as_resolved": "22%"}, "refractive index": {"bar": "missed, with an error in a change of 11%, against a bar of 3.5% and 22% for predicting no change", "least_change_taken_as_resolved": "13%"}, "mean bond length": {"bar": "missed, with an error in a change of 2.7% among films, against a bar of 2% and 22% for predicting no change", "least_change_taken_as_resolved": "4%"}, "mean coordination number": {"bar": "missed, with an error in a change of 13% (15% among films), against a bar of 10% and 69% for predicting no change", "least_change_taken_as_resolved": "17%"}}, "failed": {"Tauc gap, between like materials": "an error in a change of 29%, against a bar of 9% and 24% for predicting no change"}}, "remarks": ["Tauc's line is fitted to the cells' mean r²SCAN spectrum of independent electrons, raised by that much, where α is 100,000 to 400,000 cm⁻¹."], "density_g_per_cm3": {"mean": 4.193, "standard_error": 0.027, "cells": 6}, "youngs_modulus_gpa": {"mean": 11.057, "standard_error": 0.507, "cells": 6}, "refractive_index": {"mean": 2.549, "standard_error": 0.032, "cells": 4}, "static_dielectric_constant": {"mean": 7.351, "standard_error": 0.078, "cells": 2}, "tauc_gap_ev": {"mean": 1.613, "standard_error": 0.026, "cells": 4}, "mean_coordination": {"mean": 2.22, "standard_error": 0.0, "cells": 6}, "mean_bond_length_angstrom": {"mean": 2.368, "standard_error": 0.001, "cells": 6}, "formation_energy_ev_per_atom": {"mean": -0.01, "standard_error": 0.003, "cells": 6}, "reuss_lower_bound_on_youngs_modulus_gpa": 9.583, "neighbours": {"Ge": {"Se": {"number": 4.0, "median_distance_angstrom": 2.386}}, "Se": {"Ge": {"number": 0.494, "median_distance_angstrom": 2.386}, "Se": {"number": 1.506, "median_distance_angstrom": 2.355}}}, "spectrum": {"note": "Near and below the gap it includes the defect states that so fast a quench leaves.", "photon_energy_ev": [0.6, 1.1, 1.6, 2.1, 2.6, 3.1, 3.6, 4.1, 4.6], "epsilon_2": [0.0, 0.589, 0.433, 1.172, 3.9, 5.934, 7.22, 7.238, 6.362]}, "notes_on_the_results": {"remarks": ["Cell 1 gave no response to a field. Its gap in r²SCAN is under 0.25 eV, which is too narrow for a finite field.", "Cell 4 gave no response to a field. Its gap in r²SCAN is under 0.25 eV, which is too narrow for a finite field.", "HSE06's highest filled and lowest empty levels at Γ, which may be a defect's, lie 0.13, 2.04, 2.13, 0.41 eV apart in the cells. It puts the six levels on each side of the gap 0.58 eV further apart, on average, than r²SCAN does.", "The cells' own indices are 2.562, 2.489, 2.511, 2.633, and those cells' mean density is 4.165 g/cm³."]}, "run_times": ["melt and quench on a learned NEP in LAMMPS, and an anneal on PET-MAD-S 1.6, 6 runs (100 atoms): 1,148 to 1,485 s each on 4 vCPUs (AMD EPYC).", "r²SCAN+rVV10 relaxation in VASP, 6 runs (100 atoms): 592 to 1,341 s each on 16 vCPUs (AMD EPYC).", "r²SCAN response to a field in VASP, with no result, 2 runs: 82 to 373 s each on 16 vCPUs (AMD EPYC, Intel Xeon).", "r²SCAN+rVV10 elastic constants in VASP, 6 runs (100 atoms): 855 to 1,329 s each on 16 vCPUs (AMD EPYC, Intel Xeon).", "HSE06 levels in VASP, 4 runs (100 atoms): 203 to 1,436 s each on 16 vCPUs (AMD EPYC, Intel Xeon).", "r²SCAN optical spectrum in VASP, 4 runs (100 atoms): 618 to 1,556 s each on 16 vCPUs (AMD EPYC, Intel Xeon).", "r²SCAN response to a field in VASP, 2 runs (100 atoms): 1,464 to 2,123 s each on 16 vCPUs (AMD EPYC).", "r²SCAN+rVV10 force constants in VASP, 2 runs (100 atoms): 403 to 810 s each on 16 vCPUs (AMD EPYC)."]}